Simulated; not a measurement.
{"material": "amorphous Ba₂Ta₂O₇ on GaN", "family": "amorphous insulators on GaN and silicon carbide", "design": {"channel": "GaN", "host": "Ba", "guest": "Ta", "share": 0.5, "nitrogen": 0}, "what": "one cell of amorphous Ba₂Ta₂O₇", "formula": "Ba18Ta18O63", "method": "Quenched from the melt with the learned potential PET-MAD, which also gave the vibrations, and relaxed with its cell in r²SCAN (our DFT code). The gap with vibrations is from one snapshot, so its difference from the gap at rest is noisy. A gap is at Γ. It passes over one filled level for every 20 anions, and up to as many empty ones that are spread over fewer than ten atoms. The optical permittivity is from r²SCAN in VASP.", "check_against_measurements": {"summary": "Barriers for holes were compared with 18 photoemission values from three groups, mostly of simple oxides on GaN. A change of insulator within one group's values was 0.63 eV off, against 1.03 eV for predicting no change, but among the metal oxides alone it was hardly better than predicting no change. Barriers for electrons failed the same check (1.6 eV off, no better than no change), and oxynitrides, the interface's own dipole and the other properties are unchecked.", "properties": {"barrier for holes": {"bar": "missed, with an error in a change of 0.63 eV, where 0.5 was allowed and predicting no change gives 1.03", "least_change_taken_as_resolved": "0.65 eV"}}, "failed": {"barrier for electrons": "an error in a change of 1.63 eV, against a bar of 0.50 and 1.60 for predicting no change"}}, "known_limit": "Against 12 measured cases on GaN and SiC, ten of this method's conduction edges were within about 0.8 eV, as often high as low. MgO's was about 3 eV too low, and that of an oxide of Al and Ti 1.5 eV too high. So a change in the barrier for electrons between insulators was no better than predicting none.", "caveats": ["By our own rule, a cell is partly crystallised if its cations' strongest Bragg peak is over half a perfect crystal's. Glassy ones have 0.15 to 0.4 of it, and some lie between.", "The hybrid's gaps of these glasses can miss those of real films by about 2 eV either way. Silica's is 9.9 eV against a measured 8.9 (Afanas'ev and Stesmans, 2000), and MgO's barriers on GaN are 2.3 eV for holes and 0.1 for electrons, against a measured 1.2 and 2.8 (Supardan and colleagues, 2019)."], "quench_ps": 14.1, "partly_crystallised": false, "density_g_cm3": 6.186, "optical_permittivity_zz": 3.294, "gap_ev": {"r2scan": 4.114, "hse06": 5.171, "dielectric_dependent_pbe0": 6.434, "dielectric_dependent_pbe0_with_vibrations": 5.818}, "cations": {"Ba": {"anions_around": 6.722, "median_bond_angstrom": 2.771}, "Ta": {"anions_around": 5.167, "median_bond_angstrom": 1.912}}, "largest_force_left_ev_angstrom": 0.049, "structure_from_learned_potential": {"lattice_angstrom": [[12.233, 0.0, 0.0], [0.0, 12.233, 0.0], [0.0, 0.0, 12.233]], "sites_fractional": [["O", 0.9356, 0.323, 0.3065], ["Ba", 0.4952, 0.4667, 0.4952], ["Ba", 0.744, 0.9808, 0.7204], ["O", 0.9013, 0.354, 0.9405], ["O", 0.5019, 0.9367, 0.4279], ["O", 0.82, 0.4939, 0.1367], ["O", 0.7105, 0.1926, 0.6977], ["Ba", 0.6967, 0.9772, 0.3163], ["O", 0.1401, 0.2082, 0.3537], ["O", 0.9125, 0.0136, 0.2706], ["Ta", 0.6707, 0.2028, 0.5391], ["O", 0.5598, 0.065, 0.8243], ["O", 0.1305, 0.3981, 0.1294], ["O", 0.8203, 0.8306, 0.8932], ["O", 0.9931, 0.2741, 0.6996], ["Ba", 0.2367, 0.009, 0.1121], ["O", 0.355, 0.9344, 0.7482], ["O", 0.5872, 0.5769, 0.7587], ["Ta", 0.5482, 0.2093, 0.7525], ["O", 0.5522, 0.6856, 0.4607], ["O", 0.7685, 0.777, 0.3698], ["Ba", 0.3926, 0.7273, 0.3125], ["O", 0.9581, 0.7343, 0.5449], ["O", 0.4351, 0.9677, 0.9794], ["Ta", 0.4849, 0.631, 0.8546], ["O", 0.1994, 0.6269, 0.0767], ["O", 0.7495, 0.3179, 0.4826], ["O", 0.2513, 0.0808, 0.8997], ["Ta", 0.4598, 0.0674, 0.481], ["Ta", 0.921, 0.0857, 0.1398], ["Ba", 0.19, 0.6066, 0.8557], ["Ta", 0.8849, 0.4915, 0.9993], ["O", 0.7577, 0.5841, 0.5331], ["O", 0.07, 0.8145, 0.9471], ["O", 0.2779, 0.5551, 0.2923], ["O", 0.1912, 0.8162, 0.55], ["O", 0.5686, 0.1695, 0.1981], ["Ba", 0.1425, 0.9488, 0.7134], ["O", 0.4104, 0.5216, 0.9261], ["O", 0.0935, 0.0571, 0.5222], ["O", 0.6238, 0.9219, 0.1162], ["Ta", 0.2074, 0.083, 0.4276], ["Ba", 0.7357, 0.7114, 0.0759], ["O", 0.0395, 0.1966, 0.1435], ["Ta", 0.5002, 0.8429, 0.08], ["Ta", 0.3894, 0.0361, 0.8489], ["Ba", 0.9521, 0.2108, 0.5037], ["O", 0.7019, 0.8084, 0.6126], ["Ta", 0.2166, 0.5005, 0.4682], ["Ta", 0.1618, 0.5383, 0.1976], ["O", 0.1198, 0.4376, 0.3307], ["Ba", 0.0432, 0.2062, 0.8939], ["O", 0.0315, 0.0173, 0.0411], ["O", 0.1638, 0.5507, 0.6311], ["Ta", 0.0732, 0.3056, 0.2532], ["Ta", 0.9378, 0.9122, 0.9497], ["O", 0.5418, 0.0867, 0.6092], ["O", 0.1578, 0.3911, 0.8093], ["O", 0.3956, 0.1903, 0.7832], ["O", 0.3535, 0.2451, 0.1437], ["Ta", 0.449, 0.2356, 0.2593], ["Ba", 0.7411, 0.4178, 0.7506], ["O", 0.0359, 0.6265, 0.2188], ["Ta", 0.0597, 0.7343, 0.0842], ["O", 0.538, 0.721, 0.1638], ["Ba", 0.9271, 0.5329, 0.4062], ["O", 0.0017, 0.5923, 0.9938], ["Ta", 0.6976, 0.7163, 0.4914], ["Ba", 0.7229, 0.3375, 0.2523], ["O", 0.7813, 0.559, 0.9131], ["Ba", 0.648, 0.1108, 0.0163], ["Ba", 0.0184, 0.8406, 0.352], ["Ba", 0.4069, 0.7857, 0.5969], ["O", 0.7636, 0.0858, 0.5088], ["O", 0.9228, 0.803, 0.1027], ["O", 0.0739, 0.3992, 0.5301], ["O", 0.9469, 0.5015, 0.7207], ["Ba", 0.3389, 0.332, 0.9446], ["O", 0.5346, 0.7484, 0.9472], ["O", 0.5837, 0.2961, 0.868], ["Ta", 0.1017, 0.6991, 0.5845], ["O", 0.1944, 0.9751, 0.3313], ["O", 0.1393, 0.8227, 0.173], ["O", 0.3638, 0.1432, 0.3648], ["O", 0.5056, 0.3692, 0.2966], ["Ba", 0.8568, 0.6918, 0.7379], ["O", 0.3168, 0.0411, 0.5389], ["O", 0.3733, 0.6897, 0.774], ["O", 0.3051, 0.3812, 0.4754], ["O", 0.5663, 0.1733, 0.4171], ["O", 0.0769, 0.7362, 0.7332], ["O", 0.1075, 0.6264, 0.4373], ["O", 0.8316, 0.007, 0.0306], ["Ta", 0.062, 0.4108, 0.6869], ["O", 0.3295, 0.601, 0.4998], ["O", 0.9577, 0.9969, 0.8232], ["O", 0.3847, 0.8767, 0.1705], ["O", 0.806, 0.1847, 0.1459], ["O", 0.5547, 0.3038, 0.624]]}, "structure_after_r2scan": {"lattice_angstrom": [[12.147, -0.06, -0.034], [-0.06, 12.345, 0.446], [-0.034, 0.446, 12.075]], "sites_fractional": [["O", 0.9302, 0.3244, 0.2958], ["Ba", 0.4826, 0.4675, 0.4365], ["Ba", 0.7375, 0.9857, 0.7119], ["O", 0.9172, 0.3694, 0.9615], ["O", 0.4845, 0.9396, 0.46], ["O", 0.8264, 0.5103, 0.1388], ["O", 0.7104, 0.2018, 0.6877], ["Ba", 0.6805, 0.9644, 0.3437], ["O", 0.13, 0.2102, 0.3603], ["O", 0.8904, 0.0165, 0.2739], ["Ta", 0.6568, 0.2174, 0.5297], ["O", 0.5708, 0.0686, 0.8285], ["O", 0.1505, 0.3958, 0.1268], ["O", 0.8235, 0.8362, 0.8945], ["O", 0.9758, 0.2839, 0.7007], ["Ba", 0.2398, 0.0144, 0.1061], ["O", 0.3834, 0.9326, 0.7356], ["O", 0.5751, 0.6168, 0.7646], ["Ta", 0.5528, 0.2163, 0.751], ["O", 0.5723, 0.6672, 0.4687], ["O", 0.7851, 0.7424, 0.3564], ["Ba", 0.3181, 0.7645, 0.3337], ["O", 0.9775, 0.7565, 0.5409], ["O", 0.441, 0.9486, 0.9809], ["Ta", 0.4837, 0.6407, 0.8813], ["O", 0.2099, 0.6308, 0.0671], ["O", 0.7311, 0.3305, 0.4543], ["O", 0.2548, 0.0507, 0.8825], ["Ta", 0.4394, 0.07, 0.4989], ["Ta", 0.9137, 0.0868, 0.137], ["Ba", 0.1933, 0.5857, 0.8563], ["Ta", 0.8901, 0.5068, 0.9982], ["O", 0.784, 0.5823, 0.5612], ["O", 0.0744, 0.8319, 0.9384], ["O", 0.2848, 0.5522, 0.2969], ["O", 0.2215, 0.8099, 0.542], ["O", 0.5868, 0.1395, 0.2207], ["Ba", 0.1583, 0.9374, 0.719], ["O", 0.4179, 0.5137, 0.9392], ["O", 0.072, 0.0485, 0.5229], ["O", 0.6299, 0.8925, 0.1446], ["Ta", 0.1882, 0.0759, 0.4284], ["Ba", 0.7419, 0.7207, 0.0856], ["O", 0.0379, 0.1958, 0.1469], ["Ta", 0.4921, 0.8363, 0.1121], ["Ta", 0.401, 0.024, 0.8439], ["Ba", 0.9434, 0.2155, 0.5088], ["O", 0.718, 0.819, 0.585], ["Ta", 0.2104, 0.4985, 0.4676], ["Ta", 0.1762, 0.5338, 0.1922], ["O", 0.1145, 0.4378, 0.3245], ["Ba", 0.036, 0.2112, 0.8949], ["O", 0.0276, 0.0241, 0.0428], ["O", 0.163, 0.5472, 0.6281], ["Ta", 0.07, 0.3059, 0.2473], ["Ta", 0.9385, 0.9213, 0.9484], ["O", 0.5347, 0.0991, 0.6166], ["O", 0.1586, 0.3777, 0.8038], ["O", 0.4014, 0.1849, 0.7858], ["O", 0.378, 0.197, 0.1208], ["Ta", 0.4564, 0.2059, 0.2526], ["Ba", 0.7272, 0.4469, 0.7413], ["O", 0.047, 0.618, 0.2048], ["Ta", 0.075, 0.737, 0.0747], ["O", 0.4816, 0.7118, 0.2013], ["Ba", 0.9256, 0.5317, 0.3821], ["O", 0.0055, 0.6115, 0.9789], ["Ta", 0.717, 0.7037, 0.493], ["Ba", 0.7227, 0.3334, 0.2239], ["O", 0.7801, 0.5654, 0.9077], ["Ba", 0.6373, 0.0871, 0.0277], ["Ba", 0.999, 0.8367, 0.3326], ["Ba", 0.4381, 0.7542, 0.6122], ["O", 0.747, 0.1002, 0.5012], ["O", 0.9382, 0.8011, 0.1061], ["O", 0.0621, 0.4107, 0.527], ["O", 0.9539, 0.5079, 0.7391], ["Ba", 0.3558, 0.3231, 0.9382], ["O", 0.5402, 0.7401, 0.9829], ["O", 0.5822, 0.302, 0.865], ["Ta", 0.1175, 0.7027, 0.575], ["O", 0.1753, 0.9717, 0.3321], ["O", 0.1595, 0.8148, 0.1683], ["O", 0.3507, 0.129, 0.3602], ["O", 0.4981, 0.3482, 0.2542], ["Ba", 0.8838, 0.7047, 0.7439], ["O", 0.2923, 0.0546, 0.5528], ["O", 0.366, 0.7048, 0.8098], ["O", 0.295, 0.3782, 0.4743], ["O", 0.5362, 0.1867, 0.4235], ["O", 0.0982, 0.7283, 0.7278], ["O", 0.1122, 0.6356, 0.4269], ["O", 0.8277, 0.9994, 0.0349], ["Ta", 0.0557, 0.4152, 0.6879], ["O", 0.329, 0.5939, 0.5013], ["O", 0.9561, 0.0098, 0.8184], ["O", 0.3989, 0.9136, 0.1981], ["O", 0.8063, 0.19, 0.1147], ["O", 0.551, 0.3165, 0.6176]]}, "run_times": ["r²SCAN and HSE06 on the channel's crystal in our DFT code (4 atoms): 11 s on 16 vCPUs (Intel Xeon).", "melt, quench and vibrations of the glass with PET-MAD, 6 runs (99 atoms): 1,516 to 2,154 s each on 4 vCPUs (AMD EPYC).", "r²SCAN relaxation of the glass in our DFT code, 6 runs (99 atoms): 281 to 821 s each on 16 vCPUs (AMD EPYC, Intel Xeon).", "levels of the glass in our DFT code, once with HSE06 and twice with dielectric-dependent PBE0, 6 runs (99 atoms): 267 to 786 s each on 16 vCPUs (AMD EPYC, Intel Xeon).", "melt and quench of the insulator on the channel with PET-MAD, 10 runs (276 atoms): 666 to 1,344 s each on 16 vCPUs (AMD EPYC, Intel Xeon).", "r²SCAN relaxation of the stack in our DFT code, 10 runs (366 atoms): 600 to 1,036 s each on 16 vCPUs (AMD EPYC, Intel Xeon)."]}